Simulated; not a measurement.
{"formula": "ZrNbO4", "space_group": "I4_1md", "property": "infrared spectrum", "method": {"name": "PBEsol+U (U = 3.5 eV on Nb), from the harmonic vibrations at Γ and the Born charges", "program": "dft", "known_error": "In our tests of r²SCAN on 200 measured infrared and Raman lines of 41 crystals, half of the frequencies were within 1.6% and nine in ten within 7%, soft ones worst, but no intensity was compared with a measurement; none of those tests was on a magnet or was in PBEsol+U."}, "notes": ["By symmetry, the optical modes are 6B1 + 2B2, seen in Raman spectra alone; 5A1 + 9E, seen in both Raman and infrared spectra; and 2A2, seen in neither.", "Only a few kinds of bond are examined in naming a mode's motion, so it may also stretch others.", "The lines are at their harmonic, transverse frequencies. Stability away from Γ wasn't calculated. Intensities are areas, averaged over directions and for a mole of the formula as it's written. A relative one has the largest as 100, and is null where symmetry forbids the line. Brackets give the direction of the field that is absorbed. Only the main shares of the kinetic energy are given.", "HSE06, or a U, can also open a gap in a crystal that is really a metal, and an insulator's response then doesn't apply to it.", "The remaining notes are on the crystal's structure and ground state.", "Without a U, r²SCAN can turn an insulating oxide or halide with moments into a metal.", "r²SCAN can give a metal moments that are too large, or that the real one lacks, and can choose the wrong order."], "caution": "Some of these results are doubtful; see the notes after them.", "structure": {"cell": {"a": 6.839, "c": 6.364}, "sites": [["Zr", "4a", 0, 0, 0], ["Nb", "4a", 0, 0, 0.4985], ["O", "8b", 0, 0.2996, 0.5155], ["O", "8b", 0, 0.305, 0.0009]], "relaxed_in": "r²SCAN", "starting_structure": "a calculated one from the Alexandria database"}, "values": {"infrared_active_lines": 14, "strongest_line_cm-1": 455, "its_intensity_km_per_mol": 3688, "total_intensity_km_per_mol": 9871, "highest_polar_longitudinal_frequency_cm-1": 763, "lines": [{"frequency_cm-1": 96, "symmetry": "E (⊥ c)", "relative_intensity": 6, "raman_active": true, "kinetic_energy": "Zr 41%, O 34%, Nb 26%"}, {"frequency_cm-1": 111, "symmetry": "B1", "relative_intensity": null, "raman_active": true, "kinetic_energy": "Zr 50%, Nb 41%"}, {"frequency_cm-1": 119, "symmetry": "B2", "relative_intensity": null, "raman_active": true, "kinetic_energy": "O 100%"}, {"frequency_cm-1": 179, "symmetry": "E (⊥ c)", "relative_intensity": 58, "raman_active": true, "kinetic_energy": "O 81%"}, {"frequency_cm-1": 190, "symmetry": "E (⊥ c)", "relative_intensity": 4, "raman_active": true, "kinetic_energy": "O 65%, Nb 22%"}, {"frequency_cm-1": 218, "symmetry": "E (⊥ c)", "relative_intensity": 2, "raman_active": true, "kinetic_energy": "Nb 50%, Zr 42%"}, {"frequency_cm-1": 220, "symmetry": "B2", "relative_intensity": null, "raman_active": true, "kinetic_energy": "O 100%"}, {"frequency_cm-1": 222, "symmetry": "A2", "relative_intensity": null, "raman_active": false, "kinetic_energy": "O 100%"}, {"frequency_cm-1": 259, "symmetry": "A1 (∥ c)", "relative_intensity": 72, "raman_active": true, "kinetic_energy": "O 70%, Zr 28%", "motion": "stretches Zr–O and Nb–O"}, {"frequency_cm-1": 299, "symmetry": "B1", "relative_intensity": null, "raman_active": true, "kinetic_energy": "Nb 52%, Zr 45%"}, {"frequency_cm-1": 300, "symmetry": "A1 (∥ c)", "relative_intensity": 3, "raman_active": true, "kinetic_energy": "Nb 59%, Zr 33%"}, {"frequency_cm-1": 301, "symmetry": "E (⊥ c)", "relative_intensity": 8, "raman_active": true, "kinetic_energy": "Nb 51%, Zr 46%"}, {"frequency_cm-1": 356, "symmetry": "A2", "relative_intensity": null, "raman_active": false, "kinetic_energy": "O 100%"}, {"frequency_cm-1": 395, "symmetry": "E (⊥ c)", "relative_intensity": 0, "raman_active": true, "kinetic_energy": "O 98%", "motion": "stretches Zr–O and Nb–O"}, {"frequency_cm-1": 399, "symmetry": "B1", "relative_intensity": null, "raman_active": true, "kinetic_energy": "O 93%", "motion": "stretches Zr–O"}, {"frequency_cm-1": 432, "symmetry": "B1", "relative_intensity": null, "raman_active": true, "kinetic_energy": "O 96%", "motion": "stretches Nb–O"}, {"frequency_cm-1": 441, "symmetry": "A1 (∥ c)", "relative_intensity": 4, "raman_active": true, "kinetic_energy": "O 99%", "motion": "stretches Nb–O and Zr–O"}, {"frequency_cm-1": 455, "symmetry": "E (⊥ c)", "relative_intensity": 100, "raman_active": true, "kinetic_energy": "O 93%", "motion": "stretches Nb–O"}, {"frequency_cm-1": 457, "symmetry": "E (⊥ c)", "relative_intensity": 0, "raman_active": true, "kinetic_energy": "O 100%", "motion": "stretches Zr–O and Nb–O"}, {"frequency_cm-1": 502, "symmetry": "E (⊥ c)", "relative_intensity": 10, "raman_active": true, "kinetic_energy": "O 95%", "motion": "stretches Zr–O"}, {"frequency_cm-1": 564, "symmetry": "A1 (∥ c)", "relative_intensity": 0, "raman_active": true, "kinetic_energy": "O 100%", "motion": "stretches Zr–O and Nb–O"}, {"frequency_cm-1": 656, "symmetry": "A1 (∥ c)", "relative_intensity": 0, "raman_active": true, "kinetic_energy": "O 98%", "motion": "stretches Nb–O and Zr–O"}, {"frequency_cm-1": 669, "symmetry": "B1", "relative_intensity": null, "raman_active": true, "kinetic_energy": "O 98%", "motion": "stretches Zr–O and Nb–O"}, {"frequency_cm-1": 775, "symmetry": "B1", "relative_intensity": null, "raman_active": true, "kinetic_energy": "O 100%", "motion": "stretches Zr–O and Nb–O"}]}, "ground_state": {"method": "r²SCAN", "program": "dft", "energy_above_hull_meV_per_atom": 95, "magnetic_order": "ferromagnetic"}, "notes_on_the_results": {"notes": ["In r²SCAN the gap is under 0.3 eV, so the crystal was relaxed again in PBEsol+U, with a U of 3.5 eV on Nb. These results are for that crystal, and the structure that is given is the one from which it began. The new cell is the same size, and its gap on the k-mesh is 1.19 eV.", "The Born charges, as means over directions and each element's atoms, are 6.18 for Zr, 5.57 for Nb and −2.94 for O. A line's dipole needn't follow from the mean Born charges, since their principal values run from 4.42 to 7.22 for Nb and from −4.81 to −1.29 for O.", "The crystal has no gap in r²SCAN, and a separate run found one of 0.84 eV in HSE06.", "The remaining notes are on the crystal's structure and ground state.", "Another structure of this formula, one from the Materials Project in space group C2/c, lies 15 meV per atom below the crystal."]}, "run_times": {"this_property": ["PBEsol+U single point, 5 runs (12 atoms, spin-polarised): from 8 s (32 k-points, light settings) to 23 s (256 k-points) on 4 vCPUs (AMD EPYC), summing to 62 s.", "PBEsol+U search for the lowest filling of the orbitals, 2 runs (12 atoms, 3×3×3 k-mesh, spin-polarised, light settings): 5 to 43 s each on 4 vCPUs (AMD EPYC).", "PBEsol+U relaxation (12 atoms, 5×5×5 k-mesh, spin-polarised, 7 steps): 28 s on 4 vCPUs (AMD EPYC).", "PBEsol+U single point with band energies, 3 runs (12 atoms, 256 k-points, spin-polarised): from 28 s (bands at 40 k-points) to 44 s (bands at 61 k-points) on 4 vCPUs (AMD EPYC), summing to 1.8 min.", "PBEsol+U DFPT Γ-point phonons, permittivity and Born charges with their ground state (12 atoms, 192 k-points, 384-point k-mesh for the field's response in a reduced basis, 640-point k-mesh for the sum of the electric susceptibility, spin-polarised): 7.0 min on 16 vCPUs (AMD EPYC).", "Together these used 2.2 vCPU-hours."]}}